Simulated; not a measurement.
{"formula": "TiNb2Sb", "space_group": "Ama2", "property": "Bader charges", "method": {"name": "r²SCAN, with Bader's analysis of the density", "program": "our DFT code", "known_error": "In our tests on over 100 crystals, our DFT code's and VASP's mean charges of an element differed by 0.01 e in the median, and by about 0.3 e at most, in perchlorates, where our DFT code's match a calculation with all the electrons."}, "notes": ["Sites are numbered by element in the order of the structure's list, and are given only where an element's atoms differ by 0.05 e or more.", "A Bader charge is not an oxidation state: in a salt it's usually smaller, and in an alloy it also counts how the atoms share the space.", "Our own script averages the atoms' charges, and gives any maximum of the density on a bond between two like atoms of a non-metal or metalloid to those atoms.", "Electrons between the atoms, as in an electride, count as an atom's unless the density has a maximum there.", "The values leave out spin–orbit coupling."], "structure": {"cell": {"a": 5.265, "b": 7.407, "c": 7.442}, "sites": [["Ti", "4b", 0.25, 0.1286, 0], ["Nb", "4a", 0, 0, 0.3848], ["Nb", "4b", 0.25, 0.3766, 0.2525], ["Sb", "4b", 0.25, 0.2569, 0.6289]], "relaxed_in": "r²SCAN", "starting_structure": "a calculated one from the Open Quantum Materials Database"}, "values": {"mean_charges_e": {"Ti": 1.01, "Nb": 0.16, "Sb": -1.34}, "charges_of_unlike_sites_e": {"Nb1": 0.27, "Nb2": 0.05}, "mean_basin_volumes_Å3": {"Ti": 11.8, "Nb": 18.0, "Sb": 24.8}}, "ground_state": {"method": "r²SCAN", "program": "our DFT code", "energy_above_hull_meV_per_atom": 14, "magnetic_order": "none"}, "run_times": {"this_property": ["Our DFT code, r²SCAN single point with Bader charges (8 atoms, 600 k-points): 56 s on 4 vCPUs (AMD EPYC)."]}}